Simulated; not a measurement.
{"formula": "Ba6Bi2SbAs", "space_group": "P2_1/c", "property": "electric field gradients and quadrupole couplings", "method": {"name": "r²SCAN+rVV10", "program": "dft", "known_error": "In our tests on 74 crystals, 83 quadrupole couplings of various elements lay typically 10% from the measured ones, and within 25% four times in five, though small ones can be far off."}, "notes": ["The gradients are for atoms at rest. Vzz is the tensor's principal value of largest size. A coupling is the size of eQVzz/h, for the isotope's tabulated quadrupole moment Q (Stone, IAEA, INDC(NDS)-0833, 2021, and for Bi arXiv:2503.19488). A site's number counts its element's sites in the structure's order. The gradients are calculated with harder PAW data than usual, which can change the gradients at elements other than Bi by about a tenth.", "Spin–orbit coupling is left out, which can move the gradients at and beside Bi and Sb. In our tests it moved some heavy elements' by next to nothing, and Bi's in Bi₂Se₃ by over half.", "The remaining notes are on the crystal's structure and ground state.", "Without spin–orbit coupling, the gap in r²SCAN+rVV10 of a compound of Pb, Bi or Po can be far wider than the real one, as it is in PbTe and Bi₂Te₃.", "With spin–orbit coupling a gap in r²SCAN+rVV10 is usually too narrow, so it needn't be nearer the real one than the gap without."], "structure": {"cell": {"a": 8.48, "b": 9.148, "c": 14.705, "beta": 125.13}, "sites": [["Ba", "4e", 0.1251, 0.1823, 0.4336], ["Ba", "4e", 0.2535, 0.6948, 0.4304], ["Ba", "4e", 0.3985, 0.0697, 0.257], ["Bi", "4e", 0.2215, 0.0807, 0.7494], ["Sb", "2a", 0, 0, 0], ["As", "2d", 0.5, 0, 0.5]], "relaxed_in": "r²SCAN+rVV10", "starting_structure": "a calculated one from the Alexandria database"}, "values": {"sites": {"Ba1": {"Vzz_1e21_V_per_m2": -14.5, "asymmetry": 0.32, "isotope": "137Ba", "quadrupole_coupling_size_MHz": 82.7, "highest_NQR_line_MHz": 42.1}, "Ba2": {"Vzz_1e21_V_per_m2": -14.4, "asymmetry": 0.3, "isotope": "137Ba", "quadrupole_coupling_size_MHz": 82.4, "highest_NQR_line_MHz": 41.8}, "Ba3": {"Vzz_1e21_V_per_m2": 13.6, "asymmetry": 0.4, "isotope": "137Ba", "quadrupole_coupling_size_MHz": 77.7, "highest_NQR_line_MHz": 39.9}, "Bi": {"Vzz_1e21_V_per_m2": -14.8, "asymmetry": 0.54, "Vzz_axis": "towards a neighbouring Ba", "isotope": "209Bi", "quadrupole_coupling_size_MHz": 151, "highest_NQR_line_MHz": 24.6}, "Sb": {"Vzz_1e21_V_per_m2": 8.06, "asymmetry": 0.37, "isotope": "121Sb", "quadrupole_coupling_size_MHz": 106, "highest_NQR_line_MHz": 31.0}, "As": {"Vzz_1e21_V_per_m2": 4.11, "asymmetry": 0.45, "isotope": "75As", "quadrupole_coupling_size_MHz": 30.9, "highest_NQR_line_MHz": 16.0}}}, "ground_state": {"method": "r²SCAN+rVV10", "program": "dft", "energy_above_hull_meV_per_atom": 56, "magnetic_order": "none"}, "notes_on_the_results": {"notes": ["By Löwdin's projections, Bi's p orbital along the axis of Vzz holds 1.33 electrons, and the two across it 1.33 each on average. These counts move charge from anions to cations, so they compare only between sites with like neighbours, and to about 0.03 electron. In our tests an imbalance of under 0.2 electron followed the gradient poorly."]}, "run_times": {"this_property": ["r²SCAN+rVV10 single point with electric field gradients (20 atoms, 48 k-points, 800 eV cutoff): 70 s on 16 vCPUs (AMD EPYC).", "r²SCAN+rVV10 single point (20 atoms, 48 k-points): 34 s on 16 vCPUs (AMD EPYC).", "Together these used 28 vCPU-minutes."]}}